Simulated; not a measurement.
{"series": "Ions by the loss of X from In(OMe)2X, in the gas", "what_changes": "the ligand X", "about": "These values are gathered from the members' own records, and the series may have further members that aren't given here. A pair of members is compared in the methods that have both. The methods disagree on it if two put it in opposite orders, each by more than any stated margin, and it's otherwise too close to tell if one is within that margin. Signs are counted likewise. A percentage is null where the mean size is within the margin. Agreement between methods doesn't show that they're right.", "quantities": [{"quantity": "the threshold at 0 K of dissociative attachment, with the electron on what is lost, in eV", "methods_and_checks": ["A threshold is the least energy that an electron has to bring for the parts at rest, with no barrier or resonance calculated, and a negative one means that the step gives out energy. Single points in PySCF, in a triple-zeta basis with diffuse functions (quadruple zeta for CCSD(T)), on ωB97X-D3(BJ) structures, with a shared spin–orbit shift and, unless the value is vertical, zero-point energy. A member may never have been made. Each ion has the lowest form that any start reached. Other isomers weren't searched for, and may lie lower. Thresholds of attachment aren't checked against measurements."], "members": [{"member": "e⁻ + InH(OMe)2 → In(OMe)2 + H⁻ (X = H)", "ωB97M-V": 2.16, "PBE0-D3(BJ)": 2.12, "r²SCAN-D4": 2.0, "B2GP-PLYP-D3(BJ)": 2.26, "CCSD(T)": 2.2}, {"member": "e⁻ + InMe(OMe)2 → In(OMe)2 + CH3⁻ (X = Me)", "ωB97M-V": 2.6, "PBE0-D3(BJ)": 2.55, "r²SCAN-D4": 2.38, "B2GP-PLYP-D3(BJ)": 2.58, "CCSD(T)": 2.61}, {"member": "e⁻ + In(OMe)3 → In(OMe)2 + OCH3⁻ (X = OMe, methoxo)", "ωB97M-V": 1.33, "PBE0-D3(BJ)": 1.19, "r²SCAN-D4": 1.11, "B2GP-PLYP-D3(BJ)": 1.33, "CCSD(T)": 1.43}], "agreement": {"margin": 0.05, "all methods": {"on_each_member's_sign": {"agree": 3, "disagree": 0}, "on_each_pair's_order": {"agree": 3, "disagree": 0}}, "PBE0-D3(BJ) against ωB97M-V": {"on_each_member's_sign": {"agree": 3, "disagree": 0}, "on_each_pair's_order": {"agree": 3, "disagree": 0}, "mean_difference": -0.0767, "mean_absolute_difference_as_percent_of_the_mean_size": 3.8, "mean_absolute_difference_in_changes_between_members_as_percent_of_their_mean_size": 7.9}, "r²SCAN-D4 against ωB97M-V": {"on_each_member's_sign": {"agree": 3, "disagree": 0}, "on_each_pair's_order": {"agree": 3, "disagree": 0}, "mean_difference": -0.2, "mean_absolute_difference_as_percent_of_the_mean_size": 9.9, "mean_absolute_difference_in_changes_between_members_as_percent_of_their_mean_size": 4.7}, "B2GP-PLYP-D3(BJ) against ωB97M-V": {"on_each_member's_sign": {"agree": 3, "disagree": 0}, "on_each_pair's_order": {"agree": 3, "disagree": 0}, "mean_difference": 0.0267, "mean_absolute_difference_as_percent_of_the_mean_size": 2.0, "mean_absolute_difference_in_changes_between_members_as_percent_of_their_mean_size": 9.4}, "CCSD(T) against ωB97M-V": {"on_each_member's_sign": {"agree": 3, "disagree": 0}, "on_each_pair's_order": {"agree": 3, "disagree": 0}, "mean_difference": 0.05, "mean_absolute_difference_as_percent_of_the_mean_size": 2.5, "mean_absolute_difference_in_changes_between_members_as_percent_of_their_mean_size": 7.1}}}, {"quantity": "the threshold at 0 K of dissociative ionisation, in eV", "methods_and_checks": ["A threshold is the least energy that an electron has to bring for the parts at rest, with no barrier or resonance calculated, and a negative one means that the step gives out energy. Single points in PySCF, in a triple-zeta basis with diffuse functions (quadruple zeta for CCSD(T)), on ωB97X-D3(BJ) structures, with a shared spin–orbit shift and, unless the value is vertical, zero-point energy. A member may never have been made. Each ion has the lowest form that any start reached. Other isomers weren't searched for, and may lie lower. The check that follows covers only the members that are marked as within it. On 16 measured thresholds of dissociative ionisation (of halomethanes, three hydrides and three carbonyls), ωB97M-V is off by a mean of 0.25 eV (2.1%), which passes the limit of 3% that was set beforehand, as do its trends."], "members": [{"member": "e⁻ + InH(OMe)2 → In(OMe)2⁺ + H + 2 e⁻ (X = H)", "ωB97M-V": 10.35, "PBE0-D3(BJ)": 10.15, "r²SCAN-D4": 10.19, "B2GP-PLYP-D3(BJ)": 10.15, "CCSD(T)": 10.32}, {"member": "e⁻ + InMe(OMe)2 → In(OMe)2⁺ + CH3 + 2 e⁻ (X = Me)", "ωB97M-V": 10.08, "PBE0-D3(BJ)": 9.93, "r²SCAN-D4": 9.76, "B2GP-PLYP-D3(BJ)": 9.91, "CCSD(T)": 10.06}, {"member": "e⁻ + In(OMe)3 → In(OMe)2⁺ + OCH3 + 2 e⁻ (X = OMe, methoxo)", "ωB97M-V": 10.22, "PBE0-D3(BJ)": 10.01, "r²SCAN-D4": 10.01, "B2GP-PLYP-D3(BJ)": 10.2, "CCSD(T)": 10.36}], "agreement": {"margin": 0.05, "all methods": {"on_each_member's_sign": {"agree": 3, "disagree": 0}, "on_each_pair's_order": {"agree": 2, "disagree": 0, "too_close_to_tell": 1}}, "PBE0-D3(BJ) against ωB97M-V": {"on_each_member's_sign": {"agree": 3, "disagree": 0}, "on_each_pair's_order": {"agree": 3, "disagree": 0}, "mean_difference": -0.187, "mean_absolute_difference_as_percent_of_the_mean_size": 1.8, "mean_absolute_difference_in_changes_between_members_as_percent_of_their_mean_size": 22.2}, "r²SCAN-D4 against ωB97M-V": {"on_each_member's_sign": {"agree": 3, "disagree": 0}, "on_each_pair's_order": {"agree": 3, "disagree": 0}, "mean_difference": -0.23, "mean_absolute_difference_as_percent_of_the_mean_size": 2.3, "mean_absolute_difference_in_changes_between_members_as_percent_of_their_mean_size": 59.3}, "B2GP-PLYP-D3(BJ) against ωB97M-V": {"on_each_member's_sign": {"agree": 3, "disagree": 0}, "on_each_pair's_order": {"agree": 2, "disagree": 0, "too_close_to_tell": 1}, "mean_difference": -0.13, "mean_absolute_difference_as_percent_of_the_mean_size": 1.3, "mean_absolute_difference_in_changes_between_members_as_percent_of_their_mean_size": 66.7}, "CCSD(T) against ωB97M-V": {"on_each_member's_sign": {"agree": 3, "disagree": 0}, "on_each_pair's_order": {"agree": 2, "disagree": 0, "too_close_to_tell": 1}, "mean_difference": 0.03, "mean_absolute_difference_as_percent_of_the_mean_size": 0.6, "mean_absolute_difference_in_changes_between_members_as_percent_of_their_mean_size": 63.0}}}, {"quantity": "the threshold at 0 K of dissociative attachment, with the electron on what remains, in eV", "methods_and_checks": ["A threshold is the least energy that an electron has to bring for the parts at rest, with no barrier or resonance calculated, and a negative one means that the step gives out energy. Single points in PySCF, in a triple-zeta basis with diffuse functions (quadruple zeta for CCSD(T)), on ωB97X-D3(BJ) structures, with a shared spin–orbit shift and, unless the value is vertical, zero-point energy. A member may never have been made. Each ion has the lowest form that any start reached. Other isomers weren't searched for, and may lie lower. Thresholds of attachment aren't checked against measurements."], "members": [{"member": "e⁻ + InH(OMe)2 → In(OMe)2⁻ + H (X = H)", "ωB97M-V": 0.34, "PBE0-D3(BJ)": 0.25, "r²SCAN-D4": 0.26, "B2GP-PLYP-D3(BJ)": 0.21, "CCSD(T)": 0.29}, {"member": "e⁻ + InMe(OMe)2 → In(OMe)2⁻ + CH3 (X = Me)", "ωB97M-V": 0.07, "PBE0-D3(BJ)": 0.03, "r²SCAN-D4": -0.17, "B2GP-PLYP-D3(BJ)": -0.02, "CCSD(T)": 0.04}, {"member": "e⁻ + In(OMe)3 → In(OMe)2⁻ + OCH3 (X = OMe, methoxo)", "ωB97M-V": 0.21, "PBE0-D3(BJ)": 0.12, "r²SCAN-D4": 0.08, "B2GP-PLYP-D3(BJ)": 0.27, "CCSD(T)": 0.34}], "agreement": {"margin": 0.05, "all methods": {"on_each_member's_sign": {"agree": 2, "disagree": 1}, "on_each_pair's_order": {"agree": 2, "disagree": 1}}, "PBE0-D3(BJ) against ωB97M-V": {"on_each_member's_sign": {"agree": 2, "disagree": 0, "too_close_to_tell": 1}, "on_each_pair's_order": {"agree": 3, "disagree": 0}, "mean_difference": -0.0733, "mean_absolute_difference_as_percent_of_the_mean_size": 35.5, "mean_absolute_difference_in_changes_between_members_as_percent_of_their_mean_size": 18.5}, "r²SCAN-D4 against ωB97M-V": {"on_each_member's_sign": {"agree": 2, "disagree": 1}, "on_each_pair's_order": {"agree": 3, "disagree": 0}, "mean_difference": -0.15, "mean_absolute_difference_as_percent_of_the_mean_size": 72.6, "mean_absolute_difference_in_changes_between_members_as_percent_of_their_mean_size": 59.3}, "B2GP-PLYP-D3(BJ) against ωB97M-V": {"on_each_member's_sign": {"agree": 2, "disagree": 0, "too_close_to_tell": 1}, "on_each_pair's_order": {"agree": 2, "disagree": 1}, "mean_difference": -0.0533, "mean_absolute_difference_as_percent_of_the_mean_size": 45.2, "mean_absolute_difference_in_changes_between_members_as_percent_of_their_mean_size": 70.4}, "CCSD(T) against ωB97M-V": {"on_each_member's_sign": {"agree": 2, "disagree": 0, "too_close_to_tell": 1}, "on_each_pair's_order": {"agree": 2, "disagree": 0, "too_close_to_tell": 1}, "mean_difference": 0.0167, "mean_absolute_difference_as_percent_of_the_mean_size": 33.9, "mean_absolute_difference_in_changes_between_members_as_percent_of_their_mean_size": 66.7}}}]}